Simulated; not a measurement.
{"formula": "KAlSe2", "space_group": "C2/c", "property": "effective masses", "method": {"name": "r²SCAN+rVV10 without spin–orbit coupling or phonons, as the bare bands' conductivity masses, averaged over each edge's carriers at 300 K", "program": "The DFT code and BoltzTraP2 26.3.1", "known_error": "In our tests against HSE06 with spin–orbit coupling, r²SCAN's mean masses were 8% off for the electrons of 12 semiconductors and 13% off for the holes of nine, which were mostly too light."}, "notes": ["A carrier's mass is the harmonic mean over directions.", "The distance to the next band is the least at one k-point, among the states within 0.1 eV of the edge.", "Coordinates of k are in the reciprocal axes of the conventional cell.", "The remaining notes are on the crystal's structure and ground state.", "The gap in r²SCAN+rVV10 is typically 20 to 30% too narrow, by our tests."], "values": {"electron_mass_mₑ": 0.28, "electron_masses_by_direction_mₑ": {"at 14° from c": 0.24, "across that direction": 0.3}, "electron_density_of_states_mass_mₑ": 0.28, "effective_density_of_conduction_states_at_300_K_per_cm3": 3.6e+18, "conduction_bottom_at": "Γ", "distance_to_the_next_conduction_band_eV": 0.46, "hole_mass_mₑ": 1.4, "hole_masses_by_direction_mₑ": {"at 3° from [10−1]": 0.72, "at 20° from [101]": 1.8, "along b": 5.0}, "hole_density_of_states_mass_mₑ": 2.3, "effective_density_of_valence_states_at_300_K_per_cm3": 8.8e+19, "valence_top_at": "near k = (0, 0.33, 0)", "distance_to_the_next_valence_band_eV": 0.25}, "structure": {"cell": {"a": 7.972, "b": 11.031, "c": 6.063, "beta": 119.36}, "sites": [["K", "4e", 0, 0.1333, 0.25], ["Al", "4e", 0, 0.5065, 0.25], ["Se", "8f", 0.1939, 0.385, 0.1342]], "relaxed_in": "r²SCAN+rVV10", "starting_structure": "a calculated one from the Alexandria database"}, "ground_state": {"method": "r²SCAN+rVV10", "program": "dft", "energy_above_hull_meV_per_atom": 34, "magnetic_order": "none"}, "notes_on_the_results": {"notes": ["The remaining notes are on the crystal's structure and ground state.", "The crystal lies 34 meV per atom above another structure of this formula, one from the Materials Project in space group C2/c too but with its atoms arranged differently."]}, "run_times": {"this_property": ["r²SCAN+rVV10 single point with band energies, 5 runs (8 atoms, 45 k-points): from 8 s (bands at 76 k-points) to 30 s (bands at 288 k-points) on 16 vCPUs (Intel Xeon), summing to 92 s.", "BoltzTraP2, band interpolation and Boltzmann transport (8 atoms, 4 bands, 591 irreducible k-points): 11 s on 4 vCPUs (AMD EPYC).", "Together these used 25 vCPU-minutes."]}}